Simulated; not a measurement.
{"material": "amorphous SiO₂/largely crystalline HfO₂ with an oxide layer of 50% Ce and 50% Te", "family": "dipole layers between amorphous silica and largely crystalline hafnia", "design": {"dopant": "Ce", "codopant": "Te", "share": 50}, "added_cations_1e14_per_cm2": {"Ce": 3.63, "Te": 3.63}, "method": "Learned potentials made this structure. NEP89 quenched the two films, and PET-MAD relaxed them, and then, with every mass set to 25 u, melted the middle of the stack at 5000 K, held it at 3200 K for 4.5 ps, cooled it to 1400 K in 9 ps and then to 100 K, and relaxed it. r²SCAN at 500 eV (PAW, Γ point, dipole correction) then relaxed it for up to 12 steps, towards 0.12 eV/Å. Atoms tagged 0 stayed where the potentials put them, and those tagged 2 moved as one body. The undoped stacks' and crystalline oxides' values were calculated beforehand in the DFT code, with the same PAW files. A threshold shift is the vacuum step of a blank, which is the same stack with a layer of HfO₂, less this stack's.", "check_against_measurements": "This method missed its check: for six elements, differences between mean shifts were 0.32 V off, where 0.25 was allowed and predicting no change gives 0.44. That supports a large change's direction, and not its size. The other quantities are unchecked. No measured shift was compared for Ce. No measured shift was compared for Te.", "limits": "There is no silicon channel, gate metal or fixed charge, and the layer was put at the interface by hand. The potentials have no explicit long-range electrostatics. PET-MAD's energies favour large dipoles more than r²SCAN's do, so it probably exaggerates differences between layers. The slab's free faces can set its gap. The melt's height is fixed by an assumed volume for each oxide, which the added thickness mostly repeats.", "note": "This is one small glass. Its step scatters from glass to glass by 0.6 to 1.2 V, depending on the layer, so only the mean of many is a prediction. A state's shares are as the DFT code divides it among the atoms, and another division would give other shares.", "zero_of_the_shifts": "The blank only adds HfO₂ to HfO₂, which should shift nothing, yet its vacuum step lies 0.26 ± 0.05 V from that of the stack with no layer, for an unknown cause. So the zero of these shifts is unsure by about that much, and those from the blank were mostly more negative than the measured ones.", "threshold_shift_of_all_cells_V": {"mean": -0.607, "standard_error": 0.07, "cells": 121, "mean_from_the_stack_with_no_layer": -0.352}, "r2SCAN": {"vacuum_step_hafnia_less_silica_eV": -1.405, "slab_gap_eV": 1.081, "highest_filled_state_shares": {"O": 0.95, "Si": 0.05, "Hf": 0.0, "Ce": 0.0, "Te": 0.0}, "lowest_empty_state_shares": {"O": 0.03, "Si": 0.0, "Hf": 0.0, "Ce": 0.97, "Te": 0.0}, "threshold_shift_V": -0.218, "largest_force_left_eV_per_angstrom": 0.112, "dopants": {"Ce": {"effective_coordination_number": 5.55, "oxygen_bond_angstrom": 2.255, "share_of_its_oxygens_on_Si": 0.1, "share_of_its_oxygens_on_Hf": 0.6}, "Te": {"effective_coordination_number": 3.03, "oxygen_bond_angstrom": 1.879, "share_of_its_oxygens_on_Si": 0.08, "share_of_its_oxygens_on_Hf": 0.5}}, "Si_O_Si_bridges": 47, "oxygens_on_one_Si": 3, "O_O_bonds": 0}, "structure_from_the_learned_potentials": {"cell_angstrom": [10.5, 10.5, 30.0], "elements": "O Si O Si O O O Si Si Si Si O O O O O O O Si O O O O O O O O Si Si O O O Si Si Si Si O O O O O Si O Si Si O O Si O O O Si Si Si O O Si O O O O O O O O O O Si Si O O Si O O O O Hf O Hf O Hf O O O O O O O Hf O O O O Hf O Hf Hf Hf Hf Hf O O O O O O O O Hf Hf O O O O O O O O Hf Hf O O Hf O Hf O O Hf O Hf O Hf O O Hf O Hf O Hf Hf O Hf O O Ce O O O O O O O O O O O Ce O Te O Te O Te Te Ce O O Ce", "tags": "111000110111011110001100110111010010110011110001111000000001000001000001122112111111121221121221221122221211112111222112122222222112112122121122111111111111111111111111", "positions_angstrom": [[8.33, 5.886, 12.166], [1.975, 10.272, 13.722], [6.748, 2.311, 10.152], [8.991, 2.382, 6.451], [5.299, 9.043, 7.35], [9.316, 6.219, 5.365], [2.495, 1.167, 13.034], [9.615, 1.315, 11.354], [4.609, 7.704, 7.933], [1.975, 4.976, 11.423], [6.849, 2.351, 11.768], [1.706, 10.162, 10.404], [9.418, 9.768, 7.712], [7.901, 1.1, 18.967], [7.153, 5.298, 9.882], [3.006, 6.265, 11.463], [4.38, 5.127, 9.616], [3.86, 3.095, 8.238], [1.38, 1.75, 6.81], [6.755, 5.609, 5.357], [2.572, 3.709, 12.314], [4.551, 7.672, 9.582], [10.026, 8.776, 5.364], [5.055, 3.831, 6.098], [6.473, 3.924, 12.131], [9.02, 1.123, 9.843], [8.08, 2.36, 7.805], [4.396, 6.409, 10.594], [9.809, 6.269, 11.505], [1.56, 9.156, 12.66], [10.437, 7.407, 7.563], [4.053, 4.561, 16.232], [5.292, 5.45, 6.031], [2.692, 6.386, 6.382], [2.539, 0.707, 9.514], [8.342, 5.941, 8.991], [5.608, 6.296, 11.708], [0.49, 2.204, 11.515], [0.071, 2.704, 6.723], [8.96, 0.892, 5.746], [1.939, 4.429, 9.883], [2.091, 2.19, 11.845], [5.43, 8.756, 15.638], [0.494, 9.196, 11.32], [9.948, 10.167, 6.214], [8.339, 5.241, 7.55], [8.464, 3.611, 5.532], [7.629, 1.479, 9.073], [10.246, 7.736, 11.945], [10.445, 8.71, 9.83], [3.227, 9.756, 14.602], [4.161, 2.634, 6.716], [5.199, 0.071, 7.865], [8.218, 5.172, 5.931], [0.951, 0.298, 6.212], [2.693, 2.35, 6.044], [10.4, 7.28, 5.932], [2.547, 5.174, 7.475], [3.906, 0.121, 8.843], [9.672, 5.823, 9.927], [8.208, 7.57, 8.831], [5.4, 6.366, 7.398], [3.919, 6.022, 5.348], [6.625, 0.3, 8.573], [1.715, 1.569, 8.373], [3.005, 1.866, 10.571], [4.995, 1.237, 6.739], [9.597, 8.398, 8.562], [3.162, 4.442, 8.803], [3.12, 7.67, 7.276], [1.366, 6.71, 5.53], [6.949, 5.349, 11.487], [5.366, 4.426, 19.07], [1.872, 9.74, 24.648], [1.873, 6.242, 24.652], [8.166, 6.129, 20.783], [3.972, 4.478, 20.495], [1.87, 2.74, 24.649], [6.744, 9.882, 19.198], [0.159, 6.205, 20.91], [4.034, 0.993, 20.567], [6.582, 6.608, 17.238], [2.874, 9.699, 20.807], [5.419, 6.394, 20.819], [5.363, 1.135, 19.054], [4.277, 4.493, 22.639], [6.356, 2.841, 17.229], [9.526, 4.498, 22.638], [3.022, 7.991, 24.224], [5.435, 9.727, 20.937], [0.158, 9.79, 21.01], [9.53, 7.99, 22.639], [2.674, 0.986, 19.019], [3.019, 0.991, 24.221], [6.798, 0.993, 22.835], [3.726, 9.12, 16.965], [0.436, 9.74, 23.119], [5.687, 6.242, 23.123], [4.067, 8.088, 20.385], [9.174, 7.962, 20.554], [9.523, 0.997, 22.636], [1.552, 4.493, 22.834], [9.563, 9.744, 24.587], [9.561, 2.745, 24.588], [0.189, 2.675, 20.983], [9.565, 6.242, 24.594], [2.454, 5.607, 14.228], [7.934, 4.425, 18.947], [1.387, 9.732, 19.382], [9.326, 4.463, 20.53], [6.802, 4.494, 22.833], [2.662, 8.207, 18.732], [5.009, 8.76, 18.562], [3.075, 7.413, 16.153], [4.273, 0.992, 22.638], [7.124, 6.242, 24.652], [4.314, 9.743, 24.596], [8.163, 2.75, 20.858], [6.723, 2.752, 19.385], [8.268, 0.993, 24.22], [0.017, 8.114, 19.033], [4.314, 6.24, 24.592], [8.273, 7.991, 24.223], [1.557, 7.992, 22.833], [3.019, 4.49, 24.223], [7.12, 2.744, 24.65], [6.804, 7.991, 22.834], [5.683, 2.743, 23.122], [7.123, 9.741, 24.649], [9.259, 1.002, 20.531], [8.161, 9.808, 20.737], [5.685, 9.741, 23.124], [5.835, 1.34, 12.502], [6.616, 4.362, 14.863], [0.434, 2.743, 23.119], [4.315, 0.555, 16.57], [8.271, 4.493, 24.222], [1.548, 0.992, 22.832], [1.42, 2.662, 19.339], [0.436, 6.243, 23.123], [5.414, 2.749, 21.019], [6.762, 6.057, 19.258], [4.279, 7.998, 22.642], [4.31, 2.742, 24.591], [4.409, 4.572, 14.262], [0.132, 0.937, 18.952], [1.515, 2.233, 16.911], [7.523, 7.95, 19.317], [2.866, 2.744, 20.833], [4.295, 2.504, 14.82], [0.516, 5.289, 12.012], [0.749, 0.261, 14.716], [2.742, 4.138, 18.747], [7.102, 1.475, 15.006], [2.942, 6.262, 20.426], [8.419, 2.072, 12.179], [1.339, 6.193, 18.859], [7.511, 9.522, 17.249], [7.586, 3.088, 15.821], [0.149, 4.299, 18.987], [0.419, 0.742, 16.556], [0.789, 6.002, 16.637], [1.536, 6.922, 15.184], [7.113, 8.055, 16.167], [5.109, 0.562, 14.399], [9.941, 10.344, 11.886], [1.58, 9.857, 17.16], [3.975, 2.65, 17.122]]}, "structure_after_r2SCAN": {"cell_angstrom": [10.5, 10.5, 30.0], "elements": "O Si O Si O O O Si Si Si Si O O O O O O O Si O O O O O O O O Si Si O O O Si Si Si Si O O O O O Si O Si Si O O Si O O O Si Si Si O O Si O O O O O O O O O O Si Si O O Si O O O O Hf O Hf O Hf O O O O O O O Hf O O O O Hf O Hf Hf Hf Hf Hf O O O O O O O O Hf Hf O O O O O O O O Hf Hf O O Hf O Hf O O Hf O Hf O Hf O O Hf O Hf O Hf Hf O Hf O O Ce O O O O O O O O O O O Ce O Te O Te O Te Te Ce O O Ce", "tags": "111000110111011110001100110111010010110011110001111000000001000001000001122112111111121221121221221122221211112111222112122222222112112122121122111111111111111111111111", "positions_angstrom": [[8.339, 5.976, 12.144], [2.013, 10.391, 13.781], [6.766, 2.336, 10.131], [8.991, 2.382, 6.451], [5.299, 9.043, 7.35], [9.316, 6.219, 5.365], [2.633, 1.237, 13.064], [9.621, 1.314, 11.359], [4.609, 7.704, 7.933], [1.971, 4.988, 11.416], [6.878, 2.399, 11.74], [1.709, 10.156, 10.404], [9.418, 9.768, 7.712], [8.11, 1.48, 18.956], [7.147, 5.319, 9.881], [3.005, 6.275, 11.458], [4.381, 5.123, 9.626], [3.86, 3.095, 8.238], [1.38, 1.75, 6.81], [6.755, 5.609, 5.357], [2.578, 3.744, 12.324], [4.55, 7.675, 9.582], [10.026, 8.776, 5.364], [5.055, 3.831, 6.098], [6.532, 3.965, 12.119], [9.035, 1.142, 9.843], [8.08, 2.36, 7.805], [4.393, 6.413, 10.589], [9.84, 6.29, 11.493], [1.54, 9.297, 12.724], [10.437, 7.407, 7.563], [4.181, 4.784, 16.228], [5.292, 5.45, 6.031], [2.692, 6.386, 6.382], [2.541, 0.71, 9.514], [8.342, 5.941, 8.991], [5.606, 6.314, 11.711], [0.522, 2.16, 11.575], [0.071, 2.704, 6.723], [8.96, 0.892, 5.746], [1.94, 4.428, 9.884], [2.129, 2.211, 11.865], [5.541, 8.964, 15.629], [0.504, 9.229, 11.334], [9.948, 10.167, 6.214], [8.339, 5.241, 7.55], [8.464, 3.611, 5.532], [7.638, 1.477, 9.068], [10.363, 7.727, 11.958], [10.413, 8.722, 9.85], [3.248, 9.848, 14.678], [4.161, 2.634, 6.716], [5.199, 0.071, 7.865], [8.218, 5.172, 5.931], [0.951, 0.298, 6.212], [2.693, 2.35, 6.044], [10.4, 7.28, 5.932], [2.547, 5.174, 7.475], [3.906, 0.121, 8.843], [9.679, 5.823, 9.923], [8.208, 7.57, 8.831], [5.4, 6.366, 7.398], [3.919, 6.022, 5.348], [6.625, 0.3, 8.573], [1.715, 1.569, 8.373], [3.003, 1.871, 10.57], [4.995, 1.237, 6.739], [9.597, 8.398, 8.562], [3.162, 4.442, 8.803], [3.12, 7.67, 7.276], [1.366, 6.71, 5.53], [6.968, 5.396, 11.482], [5.622, 4.832, 19.068], [2.116, 10.15, 24.64], [2.117, 6.652, 24.644], [8.4, 6.539, 20.771], [4.223, 4.866, 20.485], [2.115, 3.15, 24.64], [6.972, 10.252, 19.179], [0.403, 6.614, 20.883], [4.276, 1.391, 20.565], [6.796, 6.98, 17.218], [3.108, 10.109, 20.809], [5.665, 6.812, 20.808], [5.549, 1.573, 18.992], [4.522, 4.902, 22.63], [6.555, 3.189, 17.18], [9.771, 4.908, 22.629], [3.267, 8.401, 24.215], [5.671, 10.148, 20.908], [0.383, 10.198, 21.002], [9.775, 8.4, 22.631], [2.908, 1.402, 19.012], [3.264, 1.401, 24.212], [7.042, 1.403, 22.827], [3.885, 9.344, 16.992], [0.681, 10.15, 23.11], [5.932, 6.652, 23.114], [4.296, 8.475, 20.406], [9.42, 8.363, 20.545], [9.768, 1.407, 22.628], [1.796, 4.902, 22.826], [9.808, 10.154, 24.578], [9.806, 3.155, 24.58], [0.416, 3.077, 20.982], [9.809, 6.652, 24.586], [2.503, 5.85, 14.28], [8.181, 4.832, 18.927], [1.614, 10.134, 19.4], [9.561, 4.87, 20.522], [7.046, 4.904, 22.824], [2.878, 8.595, 18.776], [5.233, 9.092, 18.573], [3.116, 7.593, 16.33], [4.518, 1.402, 22.63], [7.368, 6.652, 24.643], [4.558, 10.153, 24.588], [8.392, 3.155, 20.836], [6.964, 3.161, 19.359], [8.513, 1.403, 24.212], [0.267, 8.514, 19.029], [4.558, 6.65, 24.583], [8.518, 8.401, 24.214], [1.801, 8.402, 22.824], [3.264, 4.9, 24.214], [7.365, 3.154, 24.641], [7.048, 8.401, 22.826], [5.928, 3.153, 23.114], [7.367, 10.151, 24.641], [9.471, 1.398, 20.529], [8.383, 10.198, 20.726], [5.929, 10.151, 23.115], [5.828, 1.423, 12.465], [6.619, 4.613, 14.771], [0.679, 3.152, 23.111], [4.446, 0.771, 16.554], [8.516, 4.903, 24.214], [1.793, 1.401, 22.823], [1.652, 3.068, 19.371], [0.681, 6.653, 23.114], [5.658, 3.14, 20.996], [7.007, 6.464, 19.241], [4.523, 8.408, 22.633], [4.555, 3.152, 24.582], [4.409, 4.756, 14.249], [0.36, 1.343, 18.945], [1.768, 2.558, 16.858], [7.809, 8.354, 19.252], [3.098, 3.142, 20.849], [4.347, 2.716, 14.823], [0.509, 5.27, 12.009], [0.828, 0.494, 14.756], [3.002, 4.485, 18.739], [7.042, 1.743, 14.938], [3.183, 6.638, 20.404], [8.433, 2.095, 12.172], [1.579, 6.591, 18.83], [7.592, 9.927, 17.176], [7.64, 3.346, 15.667], [0.409, 4.703, 18.996], [0.609, 1.102, 16.588], [0.782, 6.323, 16.642], [1.632, 7.194, 15.238], [7.283, 8.418, 16.139], [5.1, 0.75, 14.376], [9.884, 10.328, 11.882], [1.753, 10.215, 17.196], [4.171, 2.871, 17.172]]}, "run_times": ["melt and quench of 2 cells with the learned potential PET-MAD, 64 runs (168 atoms): 3,313 to 7,117 s each on 4 vCPUs (AMD EPYC).", "r²SCAN relaxation, 127 runs (168 atoms): 425 to 18,325 s each on 16 vCPUs (AMD EPYC, Intel Xeon).", "HSE06 single point, 4 runs (168 atoms): 764 to 3,109 s each on 16 vCPUs (AMD EPYC, Intel Xeon)."]}